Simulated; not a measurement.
{"formula": "GdCd2", "space_group": "P6/mmm", "property": "magnetic moments under pressure", "method": {"name": "r²SCAN, from cells of slightly less and more volume with the shape and atoms relaxed, at 0 K", "program": "dft", "known_error": "In our tests of r²SCAN on three strongly magnetic metals, the net moment's fall with pressure was within 12% of the measured one in two of them, but three times too small in YFe₂, and in 29 crystals whose d ln m/d ln V was 1 or more, another meta-GGA found no magnetic order in half, and typically differed by a factor of two in the rest."}, "notes": ["The remaining notes are on the crystal's structure and ground state.", "r²SCAN can choose the wrong magnetic order in a metal."], "values": {"log_moment_slope_with_log_volume": 0.07, "hydrostatic_bulk_modulus_GPa": 54.6}, "structure": {"cell": {"a": 4.962, "c": 3.464}, "sites": [["Gd", "1a", 0, 0, 0], ["Cd", "2d", "1/3", "2/3", 0.5]], "relaxed_in": "r²SCAN", "starting_structure": "a calculated one from the Materials Project"}, "ground_state": {"method": "r²SCAN", "program": "dft", "energy_above_hull_meV_per_atom": 0, "magnetic_order": "ferromagnetic"}, "notes_on_the_results": {"notes": ["With 2% less and more volume (steps of 0.02 in ln V), and the shape and atoms relaxed, in the same magnetic order, the pressure changes by +1.13 and −1.05 GPa, which is a bulk modulus of 54.6 GPa. Each 1% of volume changes a by 0.19% and c by 0.62%.", "The integral of the spin density's size, which is 2.60 μB per atom, changes by −0.15% when squeezed and by +0.14% when stretched, so d ln m/d ln V is 0.07. The net moment changes by −0.008 and +0.007 μB per formula unit."]}, "run_times": {"this_property": ["r²SCAN relaxation in a fixed cell, 7 runs (3 atoms, 3,724 k-points, spin-polarised, 1 step): 9 to 14 s each on 16 vCPUs (AMD EPYC), summing to 79 s."]}}